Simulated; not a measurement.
{"formula": "Sc5Se5S2", "space_group": "C2/m", "property": "relaxed structure and formation energy", "method": {"name": "r²SCAN", "program": "dft", "known_error": "On compounds other than oxides and halides in our tests, it missed measured formation enthalpies by 0.06 eV per atom and volumes by 1.6% on average. Its competing phases and elements may have used any of our builds. Put on one zero, their energies agreed within 0.13 meV per atom in nine of ten, but about one magnetic run in fifty ended in another state."}, "notes": ["A learned potential took the relaxation's first steps, and DFT finished it. No distortion of lower symmetry was looked for, except any that an order of spins or orbitals brings, so the crystal may be unstable against one.", "The hull is built from a list of measured and predicted phases of these elements, in the same method. Most of those were relaxed by a learned potential and then loosely by DFT, which in a few left the potential's cell as it was.", "In our tests the cohesive energies of 22 transition metals missed by 0.4 eV per atom on average, and a compound carries its elements' errors in proportion.", "The states at the Fermi level are averaged over about 0.1 eV.", "A label such as Sc1 counts that element's sites, in the structure's order.", "The formation energy is relative to hcp Sc (ferromagnetic in r²SCAN, unlike the real metal; the moments lower that metal by about 40 meV per Sc atom), trigonal Se and orthorhombic S₈.", "Our list of phases has no other structure of this formula, so none was compared."], "structure": {"cell": {"a": 12.494, "b": 3.724, "c": 11.385, "beta": 104.89}, "sites": [["Sc", "2a", 0, 0, 0], ["Sc", "4i", 0.1099, 0, 0.4147], ["Sc", "4i", 0.3104, 0, 0.1885], ["Se", "2d", 0, 0.5, 0.5], ["Se", "4i", 0.2559, 0, 0.6455], ["Se", "4i", 0.3401, 0, 0.9484], ["S", "4i", 0.0388, 0, 0.7888]], "relaxed_in": "r²SCAN", "before_relaxation": {"source": "a calculated one from the Alexandria database", "space_group": "C2/m", "cell": {"a": 12.523, "b": 3.734, "c": 11.407, "beta": 104.89}, "sites": [["Sc", "2a", 0, 0, 0], ["Sc", "4i", 0.1103, 0, 0.414], ["Sc", "4i", 0.311, 0, 0.19], ["Se", "2d", 0, 0.5, 0.5], ["Se", "4i", 0.2551, 0, 0.6461], ["Se", "4i", 0.3392, 0, 0.9487], ["S", "4i", 0.0388, 0, 0.7888]]}}, "values": {"formation_energy_eV_per_atom": -1.97, "energy_above_hull_meV_per_atom": 74, "cohesive_energy_eV_per_atom": 5.19, "band_gap_eV": 0.0, "states_at_fermi_level_per_eV_per_atom": 0.2, "unenhanced_sommerfeld_coefficient_mJ_per_K2_per_mol_of_atoms": 0.48, "density_g_per_cm3": 4.44, "volume_Å3_per_atom": 21.33, "magnetic_order": "none", "dimensions_of_bonding": 3, "is_polar": false, "nearest_neighbours_Å": {"Sc–S": 2.57, "Sc–Se": 2.64}, "neighbours": {"Sc1": "2 S at 2.57 Å and 4 Se at 2.68 Å [ScS₂Se₄ octahedron, angles 84 to 96°]", "Sc2": "1 S at 2.57 Å and 5 Se (2 at 2.64, 2 at 2.71 and 1 at 2.79 Å) [ScSSe₅ octahedron, angles 86 to 97°]", "Sc3": "2 S at 2.61 Å and 5 Se (2 at 2.81, 1 at 2.85 and 2 at 2.92 Å) [1 more Se at 3.72 Å]", "Se1": "4 Sc at 2.64 Å", "Se2": "5 Sc (2 at 2.71, 1 at 2.79 and 2 at 2.92 Å)", "Se3": "5 Sc (2 at 2.68, 2 at 2.81 and 1 at 2.85 Å)", "S": "4 Sc (2 at 2.57 and 2 at 2.61 Å)"}, "shortest_distances_of_other_pairs_Å": {"Sc–Sc": 3.72}, "lowest_mixture_of_other_formulas": [{"formula": "Sc2Se3", "space_group": "Fddd", "share_of_atoms": 0.694, "formation_energy_eV_per_atom": -1.97, "structure_is_from": "the Materials Project"}, {"formula": "Sc5S6", "space_group": "C2/m", "share_of_atoms": 0.306, "formation_energy_eV_per_atom": -2.213, "structure_is_from": "Alexandria"}], "energy_above_that_mixture_meV_per_atom": 74}, "notes_on_the_results": {"notes": ["Through its 4 Se and 2 S, Sc1 shares edges with 8 Sc, and corners with 6 Sc (Sc–S/Se–Sc 125 to 159°). Through its 5 Se and 1 S, Sc2 shares edges with 6 Sc, and corners with 9 Sc (Sc–S/Se–Sc 113 to 180°). Through its 5 Se and 2 S, Sc3 shares faces with 2 Sc, edges with 6 Sc, and corners with 8 Sc.", "No lower state came from starting with parallel spins."]}, "run_times": {"relaxation_and_ground_state": ["The learned potential PET-MAD, first guess at the structure, which DFT may not use (12 atoms): 15 s on 4 vCPUs (AMD EPYC).", "r²SCAN single point, 2 runs (12 atoms): 13 s (120 k-points, light settings) and 22 s (36 k-points, spin-polarised) on 4 vCPUs (AMD EPYC).", "r²SCAN single point, 3 runs (12 atoms): from 9 s (120 k-points, spin-polarised, light settings) to 15 s (400 k-points) on 16 vCPUs (AMD EPYC), summing to 33 s.", "r²SCAN relaxation (12 atoms, 160 k-points, 5 steps): 17 s on 16 vCPUs (AMD EPYC).", "r²SCAN single point with band energies (12 atoms, 225 k-points, bands at 262 k-points): 17 s on 16 vCPUs (AMD EPYC).", "Together these used 21 vCPU-minutes."]}}